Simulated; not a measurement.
{"formula": "CaV3O5", "space_group": "P2_1/m", "property": "dielectric response", "method": {"name": "r²SCAN+U (U = 1 eV on V) finite displacements for the vibrations and the Born charges, by forces and Berry phases, and HSE06 perturbation theory for the electronic permittivity, at 0 K, in its magnetic order", "program": "dft", "known_error": "In our tests of this method on magnetic insulators in which HSE06 gave a value, most of them with a U, the electronic permittivity was typically 5% from the measured one (12 crystals, whose mean errors reached 10%), and the static one typically 7% (15, many measured at room temperature, whose mean errors reached 21%)."}, "notes": ["Perturbation theory here doesn't take r²SCAN with spin, so the electronic permittivity is HSE06's, on the same structure.", "The indices and the reflectance, at normal incidence, hold well below the gap and above the vibrations, and the polarisability is by Clausius and Mossotti's relation. A single permittivity is a mean over directions, and the single index and the reflectance follow from the mean electronic permittivity. The principal indices are listed lowest first, and the birefringence is their spread.", "Tensors have x along a and y in the plane of a and b, and a Born tensor is that of the atom at its site's listed position, with a row for each direction of the field. An element's sites are numbered in the structure's order.", "The listed frequencies are harmonic, at Γ and transverse, with each degenerate set given once. Stability away from Γ wasn't calculated.", "The remaining notes are on the crystal's structure and ground state.", "In our tests on oxides, the gap in r²SCAN with a U missed measured ones by 0.5 eV on average, and was about as often too wide as too narrow.", "r²SCAN+U can choose the wrong magnetic order, or give one to a crystal that really has none.", "With a U, an order of the d orbitals can distort a crystal far more than it really does."], "caution": "Some of these results are doubtful; see the notes after them.", "structure": {"cell": {"a": 3.021, "b": 12.601, "c": 5.171, "beta": 105.33}, "sites": [["Ca", "2e", 0.4722, 0.25, 0.9639], ["V", "2a", 0, 0, 0], ["V", "4f", 0.2716, 0.6089, 0.539], ["O", "2e", 0.8116, 0.25, 0.619], ["O", "4f", 0.0904, 0.1408, 0.2037], ["O", "4f", 0.3643, 0.0485, 0.7135]], "relaxed_in": "r²SCAN+U (U = 1 eV on V)", "starting_structure": "a calculated one from the Open Quantum Materials Database"}, "values": {"static_permittivity": 43.5, "electronic_permittivity": 5.85, "ionic_permittivity": 37.7, "refractive_index": 2.42, "principal_refractive_indices": [2.189, 2.353, 2.685], "birefringence": 0.495, "reflectance_below_the_gap": 0.172, "electronic_polarisability_Å3_per_formula_unit": 14.0, "static_permittivity_tensor": [[27.8, 0, -20.0], [0, 67.8, 0], [-20.0, 0, 35.1]], "electronic_permittivity_tensor": [[5.72, 0, -1.17], [0, 5.53, 0], [-1.17, 0, 6.28]], "born_charges_e": [{"site": "Ca", "mean": 2.68, "tensor": [[2.44, 0, 0.14], [0, 2.94, 0], [0.04, 0, 2.66]]}, {"site": "V1", "mean": 0.06, "tensor": [[-0.08, 0.37, 2.46], [1.01, 1.11, -0.86], [2.59, -0.58, -0.86]]}, {"site": "V2", "mean": 4.61, "tensor": [[4.4, 0.19, -1.68], [-0.15, 4.85, -1.56], [-1.47, -0.37, 4.57]]}, {"site": "O1", "mean": -3.04, "tensor": [[-1.64, 0, 0.3], [0, -5.18, 0], [0.26, 0, -2.29]]}, {"site": "O2", "mean": -1.98, "tensor": [[-1.69, 0.74, -0.19], [-0.49, -2.71, 0.33], [-0.8, -0.88, -1.53]]}, {"site": "O3", "mean": -2.48, "tensor": [[-3.07, -0.81, 0.42], [-0.05, -1.58, -0.15], [0.83, 1.61, -2.8]]}], "infrared_active_frequencies_cm-1": [71, 97, 103, 134, 181, 201, 209, 228, 233, 268, 281, 300, 345, 361, 379, 411, 418, 442, 453, 460, 462, 477, 497, 502, 521, 558, 615], "permittivity_that_each_adds": [12.1, 1.83, 1.25, 11.3, 0.05, 0.84, 0.13, 0.09, 2.48, 0.61, 0.13, 0.24, 0.8, 0.37, 0.01, 0.02, 1.26, 0.05, 0.93, 0.26, 1.71, 0.82, 0.04, 0.29, 0.01, 0.11, 0.01], "other_optical_frequencies_cm-1": [113, 124, 159, 177, 211, 216, 276, 295, 312, 340, 342, 363, 429, 430, 437, 442, 463, 467, 476, 479, 506, 508, 585, 640], "highest_polar_longitudinal_frequency_cm-1": 753}, "ground_state": {"method": "r²SCAN+U", "program": "dft", "energy_above_hull_meV_per_atom": 16, "magnetic_order": "antiferromagnetic"}, "notes_on_the_results": {"notes": ["Of the 37.7 that the ions add to the mean permittivity, 12.1 comes from the vibration at 71 cm⁻¹ (kinetic energy 79% V and 19% O) and 11.3 from that at 134 cm⁻¹ (80% V and 14% O). The polar vibrations' mean frequency, weighted by what each adds and taken over inverse squares, is 104 cm⁻¹.", "The lowest optical vibration's kinetic energy is 79% V and 19% O, and the highest one's 84% O and 13% V.", "Where the gap without exact exchange is narrow or closed, as it is here, HSE06's electronic permittivity can be far off.", "Whether it has a gap depends on its magnetic state, since it is a metal in at least one other that was tried.", "The structure's symmetry forbids piezoelectricity.", "For comparison, the crystal was relaxed again and calculated wholly in PBEsol, with a U of 2.4 eV on V. Its volume there is 1.2% smaller. Its gap on the k-mesh is then 0.53 eV. That gives a mean electronic permittivity of 9.16 and a static one of 24.2, with the lowest vibration at 88 cm⁻¹. That relaxation, and any run in PBEsol with phonons or Berry phases, count in this record's times, but not in its values.", "The remaining notes are on the crystal's structure and ground state.", "The crystal's relaxation began in space group Cmcm with 18 atoms in the primitive cell, and didn't keep that symmetry."]}, "run_times": {"this_property": ["r²SCAN+U finite-difference Γ-point phonons with their ground state (36 atoms, 96 k-points, spin-polarised): 2.8 h on 16 vCPUs (AMD EPYC).", "r²SCAN+U single point with Berry-phase polarisation, 30 runs (36 atoms, 126 k-points, spin-polarised): 5.9 to 13 min each on 16 vCPUs (AMD EPYC), summing to 5.1 h.", "HSE06 single point (36 atoms, 24 k-points, spin-polarised): 35 min on 16 vCPUs (AMD EPYC).", "HSE06 DFPT permittivity and Born charges with their ground state (36 atoms, 24 k-points, spin-polarised): 2.1 h on 32 vCPUs (AMD EPYC).", "PBEsol+U single point, 2 runs (36 atoms, 24 k-points, spin-polarised): 31 s each on 4 vCPUs (AMD EPYC).", "PBEsol+U single point (36 atoms, 96 k-points, spin-polarised): 24 s on 16 vCPUs (AMD EPYC).", "PBEsol+U search for the lowest filling of the orbitals (36 atoms, 10 k-points, spin-polarised, light settings): 3.1 min on 4 vCPUs (AMD EPYC).", "PBEsol+U relaxation (36 atoms, 60 k-points, spin-polarised, 9 steps): 50 s on 16 vCPUs (AMD EPYC).", "PBEsol+U single point with band energies, 2 runs (36 atoms, 96 k-points, spin-polarised): 35 s (bands at 25 k-points) and 82 s (bands at 124 k-points) on 16 vCPUs (AMD EPYC).", "PBEsol+U DFPT Γ-point phonons, permittivity and Born charges with their ground state (36 atoms, 96 k-points, 320-point k-mesh for the field's response in a reduced basis, spin-polarised): 4.5 h on 32 vCPUs (Intel Xeon).", "Together these used 350 vCPU-hours."]}}